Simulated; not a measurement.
{"formula": "CrWF6", "space_group": "R-3", "property": "band gap and magnetic moments under pressure", "method": {"name": "r²SCAN+U (U = 1 eV on Cr and 3 eV on W), from cells of slightly less and more volume with the shape and atoms relaxed, at 0 K", "program": "dft", "known_error": "In our tests of r²SCAN on nine mostly stiff crystals without moments, the gap's dE/d ln V was on average 1.0 eV from the measured one and its dE/dP 7 meV per GPa, though a soft crystal's error per GPa can be many times that, and those tests say nothing of a magnet's slopes."}, "notes": ["The slopes leave out spin–orbit coupling, which can change them.", "The remaining notes are on the crystal's structure and ground state.", "The gap in r²SCAN+U may be too narrow, but a U on Mo or W can also open a gap in a crystal that is really a metal.", "The magnetic orders were compared without spin–orbit coupling, which is strong on W, and can change which is lowest.", "r²SCAN+U can choose the wrong magnetic order, or give one to a crystal that really has none."], "caution": "Some of these results are doubtful; see the notes after them.", "structure": {"cell": {"a": 5.065, "c": 13.957}, "sites": [["Cr", "3a", 0, 0, 0], ["W", "3b", 0, 0, 0.5], ["F", "18f", 0.0159, 0.3715, 0.7463]], "relaxed_in": "r²SCAN+U (U = 1 eV on Cr and 3 eV on W)", "starting_structure": "a calculated one from the Alexandria database"}, "values": {"gap_slope_with_pressure_meV_per_GPa": 11.2, "gap_slope_with_log_volume_eV": -0.33, "least_direct_gap_slope_with_log_volume_eV": 0.0, "log_moment_slope_with_log_volume": 0.0, "hydrostatic_bulk_modulus_GPa": 29.9}, "ground_state": {"method": "r²SCAN+U", "program": "dft", "energy_above_hull_meV_per_atom": 0, "band_gap_eV": 2.36, "band_gap_with_spin_orbit_eV": 2.22, "magnetic_order": "ferrimagnetic", "kind_of_order_is_decided_in_this_method": false}, "notes_on_the_results": {"notes": ["With 2% less and more volume (steps of 0.02 in ln V), and the shape and atoms relaxed, in the same magnetic order, the pressure changes by +0.65 and −0.55 GPa, which is a bulk modulus of 29.9 GPa. Each 1% of volume changes a by 0.54% and c by −0.07%.", "The r²SCAN+U gap changes by +6 meV when squeezed and by −7 meV when stretched, so dE/d ln V is −0.33 eV and dE/dP is 11.2 meV per GPa.", "The least direct gap changes by −1 meV when squeezed and by −1 meV when stretched, so its dE/d ln V is 0.00 eV and its dE/dP is −0.1 meV per GPa. The two sides differ, so that slope is rough.", "The integral of the spin density's size, which is 0.73 μB per atom, changes by −0.01% when squeezed and by 0.00% when stretched, so d ln m/d ln V is 0.00.", "A slope of under 1 eV in the volume is within the method's error, so even its sign is unsure.", "The remaining notes are on the crystal's structure and ground state.", "The magnetic order is undecided, since the lowest states are too close to rank with confidence."]}, "run_times": {"this_property": ["r²SCAN+U relaxation in a fixed cell, 7 runs (8 atoms, 432 k-points, spin-polarised): from 7 s (2 steps) to 15 s (4 steps) on 16 vCPUs (AMD EPYC), summing to 84 s.", "r²SCAN+U single point with band energies, 3 runs (8 atoms, 432 k-points, spin-polarised): from 8 s to 10 s (both of those: bands at 43 k-points) on 16 vCPUs (AMD EPYC), summing to 27 s.", "Together these used 30 vCPU-minutes."]}}